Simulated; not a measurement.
{"molecule": "MoH2Cl2", "what": "The cross section and rate for the ionisation of dichlorodihydridomolybdenum by electrons, with its polarisability, in the gas", "formula": "H2Cl2Mo", "about": "Each species is calculated as one molecule in vacuum, in its lowest form found. Molecules are chosen to fill series, and some have never been made.", "series": ["The ions of MH2Cl2, in the gas", "The ions of MoCl2X2, in the gas", "The ions of MoH2X2, in the gas", "The ions of MoHₙCl2, in the gas", "The ions of MoH₄₋ₙClₙ, in the gas", "The ions of MoH2Clₙ, in the gas"], "method": {"structure": "The lowest form found of the neutral, a triplet, from starts that the learned potential OrbMol-v2 proposed. It was relaxed in ωB97X-D3(BJ), in PySCF.", "cross_section": "The binary-encounter-Bethe (BEB) model of Kim and Rudd (Phys. Rev. A 50, 3954), a formula with no fitted constant, on the binding and kinetic energies of Hartree–Fock orbitals from PySCF 2.15.1. Those are in def2-TZVP. The level with the largest share (83%) of the orbital that ωB97X-D3(BJ)'s ion lacks is moved to ωB97M-V's vertical ionisation energy, as is any that lies above that, and the others keep Hartree–Fock's energies, which are often too deep. The rates depend strongly on those levels, so they're rougher than the peak. It's the total over all the ions that a collision gives, but leaves out excitation followed by autoionisation. Orbitals of like energies are listed together. Atoms beyond Ne have that basis uncontracted, and SBKJC core potentials, after Huo and Kim (Chem. Phys. Lett. 319, 576). Ionisation from those cores is left out.", "on_G₀W₀'s_levels": "The same sum, on ωB97X-D3(BJ)'s orbitals in that basis, with their binding energies from PySCF's G₀W₀ (density-fitted, by analytic continuation), and with no level moved. Each estimates a band of the photoelectron spectrum, without spin–orbit coupling, though beyond about 20 eV a real band often breaks up into satellites. Levels that DFT puts deeper than 40 eV only keep DFT's energies, and are marked so. A level's make-up is Löwdin's, in the free atoms' orbitals. Each spin has levels of its own, which only roughly stand for the ion's multiplets.", "dipole_and_polarisability": "ωB97M-V without its VV10 term, in PySCF, with all electrons in x2c-TZVPPall and diffuse functions. The polarisability is the electronic part alone, from the dipole in small static fields."}, "checks_against_measurements": ["On 1 measured peak cross section of a transition metal's compound, BEB on Hartree–Fock's levels is off by 0.30 Å² (2.0%), but that is too few to judge. BEB on G₀W₀'s levels is off by 9.7%.", "The rates, and the cross sections away from the peak, aren't checked.", "On 23 measured first photoelectron bands of transition metals' compounds (mostly closed shells), G₀W₀ is off by a mean of 0.25 eV (2.6%) and at most 0.7 eV, which passes the limit of 5% that was set beforehand. Their deeper levels aren't checked.", "On 16 measured polarisabilities (of hydrides, halides, three metallocenes and OsO4), ωB97M-V is off by a mean of 0.31 Å³ (3.6%), which passes the limit of 6% that was set beforehand, as do its trends. It had no case like this one, so this counts as unchecked."], "vertical_ionisation_energy_eV": {"ωB97M-V": 9.13, "PBE0-D3(BJ)": 9.05, "r²SCAN-D4": 8.89, "B2GP-PLYP-D3(BJ)": 8.9, "CCSD(T)": 8.95}, "Hartree–Fock_orbitals_[binding_eV,kinetic_eV,electrons]": [[11.3, 43.0, 1, "moved to the ionisation energy"], [12.0, 39.6, 1], [13.1, 23.2, 4], [13.3, 22.4, 3], [13.7, 21.5, 1], [13.7, 25.9, 1], [14.3, 29.3, 2], [14.6, 29.1, 1], [14.7, 33.5, 1], [15.0, 25.6, 1], [15.3, 31.9, 1], [15.4, 38.9, 1], [29.6, 16.0, 4], [50.7, 50.6, 2], [51.4, 50.1, 1], [55.2, 50.0, 3], [82.9, 33.2, 1], [86.1, 32.8, 1]], "BEB_cross_section_Å²": {"10 eV": 0.0591, "12 eV": 0.2, "15 eV": 1.16, "20 eV": 4.08, "30 eV": 7.75, "50 eV": 10.6, "70 eV": 11.1, "100 eV": 10.8, "200 eV": 8.49, "500 eV": 4.95, "1000 eV": 2.99}, "its_peak": {"eV": 72, "Å²": 11.1}, "BEB_rate_coefficient_for_Maxwellian_electrons_m³_per_s": {"kT = 2 eV": {"value": 1.9e-16, "with_the_methods'_highest_and_lowest_ionisation_energies": [1.9e-16, 2.1e-16]}, "kT = 3 eV": {"value": 1.8e-15, "with_the_methods'_highest_and_lowest_ionisation_energies": [1.8e-15, 1.9e-15]}, "kT = 5 eV": {"value": 1.4e-14, "with_the_methods'_highest_and_lowest_ionisation_energies": [1.4e-14, 1.4e-14]}, "kT = 10 eV": {"value": 7.6e-14, "with_the_methods'_highest_and_lowest_ionisation_energies": [7.6e-14, 7.7e-14]}}, "on_G₀W₀'s_levels": {"G₀W₀_levels_[binding_eV,kinetic_eV,electrons,make-up]": [[9.2, 49.5, 1, "60% Mo 4d, 39% Cl 3p"], [9.7, 49.0, 1, "73% Mo 4d, 24% Cl 3p"], [12.1, 21.2, 1, "53% H 1s, 23% Cl 3p"], [12.2, 23.6, 2, "80% Cl 3p"], [12.3, 24.3, 2, "80% Cl 3p"], [12.4, 23.3, 1, "53% H 1s, 21% Mo 4d"], [12.6, 23.6, 1, "87% Cl 3p"], [12.6, 28.6, 1, "41% Mo 4d, 32% Cl 3p"], [12.8, 22.5, 1, "69% Cl 3p"], [13.0, 29.9, 1, "43% Mo 4d, 35% Cl 3p"], [13.2, 25.8, 1, "67% Cl 3p, 22% Mo 4d"], [13.4, 29.6, 2, "70% Cl 3p, 28% Mo 4d"], [13.7, 30.1, 1, "75% Cl 3p, 21% Mo 4d"], [14.0, 27.7, 2, "76% Cl 3p"], [25.0, 16.1, 4, "90% Cl 3s"], [46.2, 50.2, 3, "98% Mo 4p", "DFT's"], [47.9, 50.0, 3, "98% Mo 4p", "DFT's"], [74.2, 33.2, 2, "97% Mo 4s", "DFT's"]], "BEB_cross_section_Å²": {"10 eV": 0.0625, "12 eV": 0.298, "15 eV": 2.06, "20 eV": 5.4, "30 eV": 9.47, "50 eV": 12.4, "70 eV": 12.9, "100 eV": 12.3, "200 eV": 9.59, "500 eV": 5.54, "1000 eV": 3.33}, "its_peak": {"eV": 68, "Å²": 12.9}, "BEB_rate_coefficient_for_Maxwellian_electrons_m³_per_s": {"kT = 2 eV": 3e-16, "kT = 3 eV": 2.7e-15, "kT = 5 eV": 1.8e-14, "kT = 10 eV": 9.5e-14}, "agreement": "Its first level, at 9.18 eV, is 1% above ωB97M-V's vertical ionisation energy. Its peak is 16% above that on Hartree–Fock's levels, and its rate at kT = 3 eV is 46% above theirs."}, "in_ωB97M-V": {"dipole_moment_D": 0.32, "mean_polarisability_Å³": 11.0}, "atoms_in_ωB97X-D3(BJ)_Å": "Mo 0.000 0.000 0.000; H 0.415 -1.617 -0.077; H 0.092 0.422 -1.614; Cl 1.616 1.079 1.084; Cl -2.128 0.125 0.639", "run_times": ["ωB97X-D3(BJ) relaxations of a neutral species, with its vibrations, and its single points in four functionals and with spin–orbit coupling, and its ions at that structure, its Hartree–Fock orbitals and its dipole in small fields, in PySCF (5 atoms): 784 s on 4 vCPUs (AMD EPYC).", "ωB97X-D3(BJ) single points of a neutral and its cation, with the neutral's Hartree–Fock orbitals and G0W0 levels, in PySCF (5 atoms): 50 s on 4 vCPUs (Intel Xeon)."]}